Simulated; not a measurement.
{"material": "amorphous Sb₃₁Ge₈Te₃₁Se₃₀", "family": "selector and phase-change alloys", "design": {"base": "Te", "second": "Ge", "second_percent": 8, "third": "Se", "third_percent": 30, "fourth": "Sb", "fourth_percent": 31}, "nominal_atomic_percent": {"Ge": 8.0, "Sb": 31.0, "Se": 30.0, "Te": 31.0}, "method": "One cell of this glass, which learned potentials quenched from the melt and DFT then relaxed. One cell's values scatter about the glass's. The melts were cooled under a load, which was chosen to bring six trial glasses near their measured densities. So fast a quench leaves more disorder than a real glass has, and the composition may really crystallise or unmix. VASP then calculated the cells in r²SCAN+rVV10 at one k-point, without spin. A cell counts as relaxed if no force is over 0.15 eV/Å. A learned potential proposes how the ions follow a strain or a field, and directions in which it slides are pinned. That can leave one cell's modulus a fifth too high. The moduli are Voigt's averages, an upper bound. Neighbours are counted within 0.4 Å of the sum of their covalent radii but not across four-membered rings, and their means are over the atoms. The mean bond length averages each kind of bond's median. The formation energy is from the elements' crystals and molecules, whose runs had their own cutoff and k-meshes, with no correction. The electrons' responses are plain r²SCAN's. The spectrum is of independent electrons on a finer mesh, with the empty bands raised by HSE06's shift. Tauc's line is fitted where α is 100,000 to 400,000 per cm. The index is at 1550 nm, from that spectrum alone. The index leaves out the defects' absorption, below the Tauc gap or under 0.25 eV in r²SCAN. A nearly gapless cell's index can be a fifth from the others'.", "check_against_measurements": {"summary": "Against measurements on chalcogenide films and glasses, this method's mean error, and its root-mean-square error in a change, were: density 3% low and 4% (32 cases, and 1 with no value); Young's modulus 14% low and 20% (32 cases); index 7% high and 11% (18 cases); dielectric constant κ 4% high and 24% (8 cases, and 2 with no value); Tauc gap 22% low and 29% (27 cases). Over amorphous materials of all sorts, they were 1% high and 2% for 50 bond lengths, and 1% high and 13% for 53 coordination numbers. Between like materials the Tauc gap did no better than predicting no change. There were too few cases to judge dielectric constant κ. No formation energy or thermal conductivity was compared.", "properties": {"density": {"bar": "met", "least_change_taken_as_resolved": "10%"}, "Young's modulus": {"bar": "missed, with an error in a change of 20%, against a bar of 13% and 44% for predicting no change", "least_change_taken_as_resolved": "22%"}, "refractive index": {"bar": "missed, with an error in a change of 11%, against a bar of 3.5% and 22% for predicting no change", "least_change_taken_as_resolved": "13%"}, "mean bond length": {"bar": "missed, with an error in a change of 2.7% among films, against a bar of 2% and 22% for predicting no change", "least_change_taken_as_resolved": "4%"}, "mean coordination number": {"bar": "missed, with an error in a change of 13% (15% among films), against a bar of 10% and 69% for predicting no change", "least_change_taken_as_resolved": "17%"}}, "failed": {"Tauc gap, between like materials": "an error in a change of 29%, against a bar of 9% and 24% for predicting no change"}}, "atoms_in_the_cell": {"Ge": 8, "Sb": 32, "Se": 31, "Te": 32}, "density_g_per_cm3": 5.456, "youngs_modulus_gpa": 19.853, "mean_coordination": 2.66, "mean_bond_length_angstrom": 2.724, "formation_energy_ev_per_atom": -0.097, "static_dielectric_constant": 32.454, "refractive_index": 3.913, "tauc_gap_ev": 0.978, "bulk_modulus_gpa": 17.039, "shear_modulus_gpa": 7.602, "electronic_dielectric_constant": 13.359, "hse06_gap_between_levels_at_gamma_ev": 1.018, "failures": [], "structure_from_the_learned_potential": {"cubic_cell_side_angstrom": 14.837, "positions_angstrom": {"Ge": [[13.389, 11.461, 11.529], [1.213, 6.222, 12.97], [5.704, 3.834, 10.941], [2.954, 1.373, 5.257], [0.475, 3.624, 9.856], [2.078, 7.55, 1.48], [2.902, 2.776, 12.687], [6.841, 11.323, 4.793]], "Sb": [[0.873, 1.772, 2.397], [5.457, 4.86, 3.636], [8.131, 13.783, 8.906], [14.422, 13.487, 4.784], [8.651, 2.931, 4.951], [3.206, 14.454, 14.54], [8.352, 4.798, 8.912], [4.905, 12.026, 10.328], [12.271, 6.398, 11.763], [5.168, 8.777, 13.986], [12.639, 13.053, 0.529], [3.178, 12.734, 6.58], [11.356, 0.897, 7.304], [4.979, 11.801, 1.832], [7.474, 8.621, 2.205], [8.321, 7.758, 12.996], [2.852, 6.2, 8.831], [1.959, 10.426, 11.911], [13.121, 6.095, 7.505], [8.803, 4.887, 12.96], [0.886, 7.888, 4.728], [10.631, 12.475, 3.978], [7.687, 9.697, 7.966], [6.542, 0.786, 12.658], [0.152, 10.776, 1.81], [9.808, 5.579, 1.884], [1.048, 1.404, 7.128], [10.463, 13.753, 12.518], [9.27, 0.248, 1.303], [12.657, 3.982, 4.05], [10.429, 8.646, 11.212], [14.369, 0.089, 11.12]], "Se": [[0.229, 6.177, 9.446], [9.603, 12.82, 0.029], [4.151, 11.662, 12.817], [2.857, 9.546, 0.373], [3.222, 0.376, 12.068], [9.994, 0.638, 9.578], [6.736, 10.613, 0.269], [11.8, 0.132, 2.122], [2.523, 3.23, 3.851], [0.222, 13.44, 1.585], [2.751, 2.074, 0.487], [0.326, 12.231, 12.93], [12.21, 12.612, 6.011], [14.045, 1.341, 5.117], [6.539, 5.993, 10.436], [10.185, 2.936, 2.85], [2.307, 11.642, 9.634], [7.231, 2.332, 9.981], [3.152, 7.215, 3.531], [0.571, 13.651, 7.266], [5.148, 9.958, 3.747], [10.152, 4.416, 10.78], [12.856, 13.144, 9.953], [6.033, 11.971, 6.908], [11.561, 11.066, 12.921], [2.855, 14.036, 4.239], [14.654, 7.733, 2.146], [5.799, 14.553, 0.141], [2.513, 5.709, 0.084], [11.712, 6.412, 3.42], [5.935, 6.953, 0.885]], "Te": [[9.235, 1.508, 13.511], [14.18, 9.22, 10.356], [5.493, 3.622, 13.51], [9.771, 11.493, 8.712], [7.633, 13.009, 11.632], [12.912, 0.6, 13.504], [3.862, 0.058, 8.325], [11.439, 4.866, 14.018], [5.122, 4.738, 6.484], [6.904, 13.342, 3.195], [12.181, 10.594, 2.415], [5.323, 7.562, 6.492], [14.132, 7.982, 13.396], [10.902, 3.694, 6.948], [9.156, 10.09, 4.856], [14.72, 10.203, 7.753], [9.633, 7.515, 8.643], [3.205, 7.131, 11.492], [9.044, 0.159, 5.658], [1.335, 10.793, 4.333], [6.011, 9.444, 10.27], [7.985, 6.192, 4.15], [5.367, 1.353, 6.173], [3.393, 3.3, 9.861], [12.966, 2.196, 9.781], [0.142, 4.959, 5.749], [14.131, 3.919, 1.604], [6.299, 2.202, 3.289], [0.089, 3.887, 12.514], [9.864, 8.352, 0.465], [2.788, 8.665, 7.166], [12.86, 8.735, 6.288]]}}, "structure_relaxed_by_dft": {"cubic_cell_side_angstrom": 14.963, "positions_angstrom": {"Ge": [[13.44, 11.593, 11.634], [1.253, 6.305, 12.885], [5.7, 3.828, 11.175], [2.983, 1.45, 5.325], [0.404, 3.736, 9.788], [2.159, 7.571, 1.378], [2.931, 2.833, 12.956], [6.974, 11.385, 4.913]], "Sb": [[0.922, 1.74, 2.413], [5.535, 4.862, 3.618], [8.216, 13.866, 9.008], [14.511, 13.645, 4.864], [8.805, 2.954, 5.089], [3.258, 14.505, 14.662], [8.431, 4.735, 9.082], [4.872, 12.107, 10.453], [12.444, 6.345, 11.859], [5.195, 8.851, 14.112], [12.732, 13.232, 0.492], [3.091, 12.963, 6.632], [11.459, 0.829, 7.437], [4.987, 11.816, 1.96], [7.561, 8.736, 2.216], [8.516, 7.994, 13.088], [2.54, 6.273, 8.632], [1.887, 10.494, 12.028], [13.175, 6.277, 7.367], [8.787, 5.094, 12.967], [0.953, 7.97, 4.589], [10.754, 12.561, 4.039], [7.8, 9.816, 8.074], [6.573, 0.774, 12.857], [0.114, 10.9, 1.822], [9.898, 5.637, 1.887], [1.117, 1.428, 7.255], [10.469, 13.826, 12.64], [9.349, 0.228, 1.34], [12.789, 3.974, 3.962], [10.666, 8.666, 11.273], [14.52, 0.055, 11.263]], "Se": [[14.895, 6.383, 9.396], [9.71, 12.913, 0.067], [4.129, 11.693, 12.927], [2.925, 9.642, 0.381], [3.315, 0.439, 12.238], [10.034, 0.654, 9.682], [6.72, 10.704, 0.262], [11.853, 0.115, 2.17], [2.491, 3.28, 3.898], [0.15, 13.567, 1.711], [2.899, 1.972, 0.653], [0.248, 12.368, 13.038], [12.29, 12.79, 6.097], [14.175, 1.294, 5.221], [6.698, 5.951, 10.679], [10.243, 2.977, 2.908], [2.31, 11.73, 9.768], [7.226, 2.309, 10.225], [3.222, 7.172, 3.437], [0.605, 13.78, 7.364], [5.262, 10.016, 3.89], [10.258, 4.413, 10.935], [12.909, 13.317, 10.104], [6.185, 11.987, 7.044], [11.57, 11.203, 13.008], [2.815, 14.234, 4.306], [14.865, 7.742, 2.039], [5.837, 14.552, 0.171], [2.675, 5.843, 14.794], [11.879, 6.42, 3.372], [6.075, 7.058, 0.879]], "Te": [[9.271, 1.527, 13.733], [14.251, 9.385, 10.422], [5.557, 3.561, 13.765], [9.89, 11.596, 8.902], [7.674, 13.117, 11.773], [12.988, 0.632, 13.597], [3.837, 0.131, 8.396], [11.444, 4.944, 14.136], [5.229, 4.791, 6.463], [6.964, 13.376, 3.262], [12.278, 10.656, 2.443], [5.453, 7.583, 6.648], [14.242, 7.988, 13.455], [11.025, 3.609, 7.005], [9.306, 10.175, 5.0], [0.001, 10.291, 7.814], [9.677, 7.508, 8.854], [3.096, 7.352, 11.215], [9.131, 0.174, 5.738], [1.536, 10.828, 4.213], [6.062, 9.552, 10.335], [8.035, 6.304, 4.118], [5.455, 1.363, 6.162], [3.351, 3.419, 10.103], [13.117, 2.125, 9.873], [0.106, 5.042, 5.719], [14.22, 3.792, 1.486], [6.336, 2.147, 3.399], [0.005, 4.011, 12.435], [9.985, 8.426, 0.534], [2.852, 8.712, 7.122], [13.084, 8.957, 6.262]]}}, "run_times": ["melt and quench on a learned NEP in LAMMPS, and an anneal on PET-MAD-S 1.6, 6 runs (97 to 103 atoms): 712 to 796 s each on 4 vCPUs (Intel Xeon).", "r²SCAN+rVV10 relaxation in VASP, 6 runs (97 to 103 atoms): 433 to 1,764 s each on 16 vCPUs (AMD EPYC, Intel Xeon).", "r²SCAN response to a field in VASP, 3 runs (97 to 103 atoms): 1,430 to 3,193 s each on 16 vCPUs (AMD EPYC, Intel Xeon).", "r²SCAN+rVV10 force constants in VASP, 3 runs (97 to 103 atoms): 511 to 898 s each on 16 vCPUs (AMD EPYC, Intel Xeon).", "r²SCAN+rVV10 elastic constants in VASP, 6 runs (97 to 103 atoms): 953 to 1,574 s each on 16 vCPUs (AMD EPYC, Intel Xeon).", "HSE06 levels in VASP, 4 runs (97 to 103 atoms): 169 to 323 s each on 16 vCPUs (AMD EPYC, Intel Xeon).", "r²SCAN optical spectrum in VASP, 4 runs (97 to 103 atoms): 345 to 745 s each on 16 vCPUs (Intel Xeon).", "r²SCAN response to a field in VASP, with no result: 137 s on 16 vCPUs (AMD EPYC)."]}